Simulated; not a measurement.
{"series": "A free film of a compound in the phase wurtzite (P6₃mc) with (0001) faces, 5 layers of cations thick, at its crystal's own lattice, bare", "what_changes": "the compound", "about": "These values are gathered from the members' own records, and the series may have further members that aren't given here. A pair of members is compared in the methods that have both. The methods disagree on it if two put it in opposite orders, each by more than any stated margin, and it's otherwise too close to tell if one is within that margin. Signs are counted likewise. A percentage is null where the mean size is within the margin. Agreement between methods doesn't show that they're right.", "quantities": [{"quantity": "the film's energy over the compound's usual crystal, in meV per cation", "methods_and_checks": ["Single points, in VASP unless another code is named, on r²SCAN+rVV10 structures that the learned potential PET-MAD searched, at 0 K with static nuclei. One-shot HSE06 is HSE06's energy and levels on r²SCAN+rVV10's orbitals, without self-consistency. r²SCAN+rVV10's bare surface energies, as means over Wulff shapes, against 17 measured on oxides, nearly all by calorimetry on powders: 28% off on average (our mark is 25%), and 7 are too large in size; the changes between them are 79% off (mark 50%), and 37 of 49 go the right way. This missed our marks. The measurements disagree too: monoclinic ZrO2 has 3.45 J/m² by its heat of solution (Radha et al., 2009), and 1.93 by that of adsorbing water (Drazin and Castro, 2015). r²SCAN+rVV10's shifts of the outer atoms, against 18 from diffraction on TiO2, Al2O3, MgO and ZnO: 64% off on average (our mark is 40%), and 12 are too large in size; 16 of 18 have the right sign. This missed our marks. A search with twice the effort, from another seed, found a lower form, by over 0.02 J/m², in 0 of 40 bare films that keep their phase. The largest gain was 0.00 J/m², or 0% of their mean surface energy. The records give the forms so found, but a film with no such start may have missed as much."], "members": [{"member": "AlN", "note": "It has left its phase, as it was cut, and its middle fits the layered hexagonal (P6₃/mmc) crystal.", "r²SCAN+rVV10": 601.9, "r²SCAN": 568.5, "PBEsol": 553.8, "LDA": 540.4, "one-shot HSE06": 545.7, "HSE06": 544.7}, {"member": "GaN", "note": "A film that we count as having left this phase is 0.23 J/m² lower in r²SCAN+rVV10. Its faces have over 11 μC/cm² of uncancelled charge. The gap of the film is closed in r²SCAN+rVV10, so electrons may have moved between its faces or into empty states. Its k-mesh is then too coarse, so its energies and the vacuum's step are unsure, and no band edge is given. Any faces with which it leaves its phase are passed over, so its faces needn't be those that it has at other thicknesses.", "r²SCAN+rVV10": 756.7, "r²SCAN": 710.8, "PBEsol": 664.7, "LDA": 694.6}, {"member": "ZnO", "note": "It has left its phase, as it was cut, and its middle fits the layered hexagonal (P6₃/mmc) crystal.", "r²SCAN+rVV10": 367.6, "r²SCAN": 337.5, "PBEsol": 305.7, "LDA": 292.6, "one-shot HSE06": 318.1, "HSE06": 318.6}], "agreement": {"margin": 3.0, "all methods": {"on_each_member's_sign": {"agree": 3, "disagree": 0}, "on_each_pair's_order": {"agree": 3, "disagree": 0}}, "r²SCAN against r²SCAN+rVV10": {"on_each_member's_sign": {"agree": 3, "disagree": 0}, "on_each_pair's_order": {"agree": 3, "disagree": 0}, "mean_difference": -36.5, "mean_absolute_difference_as_percent_of_the_mean_size": 6.3, "mean_absolute_difference_in_changes_between_members_as_percent_of_their_mean_size": 4.1}, "PBEsol against r²SCAN+rVV10": {"on_each_member's_sign": {"agree": 3, "disagree": 0}, "on_each_pair's_order": {"agree": 3, "disagree": 0}, "mean_difference": -67.3, "mean_absolute_difference_as_percent_of_the_mean_size": 11.7, "mean_absolute_difference_in_changes_between_members_as_percent_of_their_mean_size": 11.3}, "LDA against r²SCAN+rVV10": {"on_each_member's_sign": {"agree": 3, "disagree": 0}, "on_each_pair's_order": {"agree": 3, "disagree": 0}, "mean_difference": -66.2, "mean_absolute_difference_as_percent_of_the_mean_size": 11.5, "mean_absolute_difference_in_changes_between_members_as_percent_of_their_mean_size": 3.5}, "one-shot HSE06 against r²SCAN+rVV10": {"on_each_member's_sign": {"agree": 2, "disagree": 0}, "on_each_pair's_order": {"agree": 1, "disagree": 0}, "mean_difference": -52.8, "mean_absolute_difference_as_percent_of_the_mean_size": 10.9, "mean_absolute_difference_in_changes_between_members_as_percent_of_their_mean_size": 2.9}, "HSE06 against r²SCAN+rVV10": {"on_each_member's_sign": {"agree": 2, "disagree": 0}, "on_each_pair's_order": {"agree": 1, "disagree": 0}, "mean_difference": -53.1, "mean_absolute_difference_as_percent_of_the_mean_size": 11.0, "mean_absolute_difference_in_changes_between_members_as_percent_of_their_mean_size": 3.5}}}, {"quantity": "the film's gap, in eV", "methods_and_checks": ["Single points, in VASP unless another code is named, on r²SCAN+rVV10 structures that the learned potential PET-MAD searched, at 0 K with static nuclei. One-shot HSE06 is HSE06's energy and levels on r²SCAN+rVV10's orbitals, without self-consistency. The crystals' ionisation energies in HSE06, one-shot or self-consistent, against 9 from photoemission on oxides and GaN: 7% off on average (our mark is 10%), and 3 are too large in size; the changes between them are 71% off (mark 50%), and 24 of 27 go the right way. This missed our marks. A search with twice the effort, from another seed, found a lower form, by over 0.02 J/m², in 0 of 40 bare films that keep their phase. The largest gain was 0.00 J/m², or 0% of their mean surface energy. The records give the forms so found, but a film with no such start may have missed as much. One-shot gaps are wider than self-consistent ones by 10% in TiO2, 32% in CeO2, and within 5% of them in our other compounds that had both."], "members": [{"member": "AlN", "note": "It has left its phase, as it was cut, and its middle fits the layered hexagonal (P6₃/mmc) crystal.", "r²SCAN+rVV10": 4.3, "one-shot HSE06": 4.88, "HSE06": 4.85}, {"member": "GaN", "note": "A film that we count as having left this phase is 0.23 J/m² lower in r²SCAN+rVV10. Its faces have over 11 μC/cm² of uncancelled charge. The gap of the film is closed in r²SCAN+rVV10, so electrons may have moved between its faces or into empty states. Its k-mesh is then too coarse, so its energies and the vacuum's step are unsure, and no band edge is given. Any faces with which it leaves its phase are passed over, so its faces needn't be those that it has at other thicknesses."}, {"member": "ZnO", "note": "It has left its phase, as it was cut, and its middle fits the layered hexagonal (P6₃/mmc) crystal.", "r²SCAN+rVV10": 1.58, "one-shot HSE06": 3.05, "HSE06": 2.97}], "agreement": {"margin": 0.05, "all methods": {"on_each_member's_sign": {"agree": 2, "disagree": 0}, "on_each_pair's_order": {"agree": 1, "disagree": 0}}, "one-shot HSE06 against r²SCAN+rVV10": {"on_each_member's_sign": {"agree": 2, "disagree": 0}, "on_each_pair's_order": {"agree": 1, "disagree": 0}, "mean_difference": 1.02, "mean_absolute_difference_as_percent_of_the_mean_size": 34.9, "mean_absolute_difference_in_changes_between_members_as_percent_of_their_mean_size": 32.7}, "HSE06 against r²SCAN+rVV10": {"on_each_member's_sign": {"agree": 2, "disagree": 0}, "on_each_pair's_order": {"agree": 1, "disagree": 0}, "mean_difference": 0.97, "mean_absolute_difference_as_percent_of_the_mean_size": 33.0, "mean_absolute_difference_in_changes_between_members_as_percent_of_their_mean_size": 30.9}}}, {"quantity": "the vacuum's level beside the polarisation's negative face, over that beside its positive one, in eV", "methods_and_checks": ["Single points, in VASP unless another code is named, on r²SCAN+rVV10 structures that the learned potential PET-MAD searched, at 0 K with static nuclei. One-shot HSE06 is HSE06's energy and levels on r²SCAN+rVV10's orbitals, without self-consistency. It hasn't been checked against measurements. A search with twice the effort, from another seed, found a lower form, by over 0.02 J/m², in 0 of 40 bare films that keep their phase. The largest gain was 0.00 J/m², or 0% of their mean surface energy. The records give the forms so found, but a film with no such start may have missed as much."], "members": [{"member": "AlN", "note": "It has left its phase, as it was cut, and its middle fits the layered hexagonal (P6₃/mmc) crystal.", "r²SCAN+rVV10": 0.04, "r²SCAN": 0.04, "PBEsol": 0.04, "LDA": 0.04}, {"member": "GaN", "note": "A film that we count as having left this phase is 0.23 J/m² lower in r²SCAN+rVV10. Its faces have over 11 μC/cm² of uncancelled charge. The gap of the film is closed in r²SCAN+rVV10, so electrons may have moved between its faces or into empty states. Its k-mesh is then too coarse, so its energies and the vacuum's step are unsure, and no band edge is given. Any faces with which it leaves its phase are passed over, so its faces needn't be those that it has at other thicknesses.", "r²SCAN+rVV10": 2.46, "r²SCAN": 2.51, "PBEsol": 2.37, "LDA": 2.51}, {"member": "ZnO", "note": "It has left its phase, as it was cut, and its middle fits the layered hexagonal (P6₃/mmc) crystal.", "r²SCAN+rVV10": 0.02, "r²SCAN": 0.02, "PBEsol": 0.02, "LDA": 0.02}], "agreement": {"margin": 0.05, "all methods": {"on_each_member's_sign": {"agree": 1, "disagree": 0, "too_close_to_tell": 2}, "on_each_pair's_order": {"agree": 2, "disagree": 0, "too_close_to_tell": 1}}, "r²SCAN against r²SCAN+rVV10": {"on_each_member's_sign": {"agree": 1, "disagree": 0, "too_close_to_tell": 2}, "on_each_pair's_order": {"agree": 2, "disagree": 0, "too_close_to_tell": 1}, "mean_difference": 0.0167, "mean_absolute_difference_as_percent_of_the_mean_size": 2.0, "mean_absolute_difference_in_changes_between_members_as_percent_of_their_mean_size": 2.0}, "PBEsol against r²SCAN+rVV10": {"on_each_member's_sign": {"agree": 1, "disagree": 0, "too_close_to_tell": 2}, "on_each_pair's_order": {"agree": 2, "disagree": 0, "too_close_to_tell": 1}, "mean_difference": -0.03, "mean_absolute_difference_as_percent_of_the_mean_size": 3.6, "mean_absolute_difference_in_changes_between_members_as_percent_of_their_mean_size": 3.7}, "LDA against r²SCAN+rVV10": {"on_each_member's_sign": {"agree": 1, "disagree": 0, "too_close_to_tell": 2}, "on_each_pair's_order": {"agree": 2, "disagree": 0, "too_close_to_tell": 1}, "mean_difference": 0.0167, "mean_absolute_difference_as_percent_of_the_mean_size": 2.0, "mean_absolute_difference_in_changes_between_members_as_percent_of_their_mean_size": 2.0}}}]}